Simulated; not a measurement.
{"formula": "CaV2O(PO4)2", "space_group": "Pnma", "property": "refractive index and optical absorption", "method": {"name": "r²SCAN+U by independent particles, moved to HSE06's gap, without excitons, local fields, phonons or spin–orbit coupling", "program": "dft", "known_error": "We have no test on magnets, and in our tests on 54 other crystals with direct gaps over 1.2 eV, it missed the refractive index measured below the gap by 3% on average."}, "notes": ["HSE06 can hold up moments and open a false gap in a compound that is really a metal, as many with one d electron or a mixed valence are.", "The onsets share the error of HSE06's gap. In our tests on seven magnetic oxides of Ti or V, HSE06's gap was 0.9 to 2.2 eV wider than the measured one.", "The remaining notes are on the crystal's structure and ground state.", "In our tests on oxides, the gap in r²SCAN with a U missed measured ones by 0.5 eV on average, and was about as often too wide as too narrow.", "r²SCAN+U can choose the wrong magnetic order, or give one to a crystal that really has none."], "caution": "Some of these results are doubtful; see the notes after them.", "structure": {"cell": {"a": 14.141, "b": 6.485, "c": 7.335}, "sites": [["Ca", "4c", 0.2192, 0.25, 0.1137], ["V", "4a", 0, 0, 0], ["V", "4c", 0.1189, 0.25, 0.6494], ["P", "4c", 0.3095, 0.25, 0.6143], ["P", "4c", 0.4314, 0.25, 0.1391], ["O", "4c", 0.0074, 0.25, 0.505], ["O", "4c", 0.0567, 0.25, 0.8775], ["O", "4c", 0.2357, 0.25, 0.4596], ["O", "4c", 0.2486, 0.25, 0.7883], ["O", "4c", 0.4816, 0.25, 0.3271], ["O", "8d", 0.1281, 0.5549, 0.1092], ["O", "8d", 0.1347, 0.5636, 0.6294]], "relaxed_in": "r²SCAN+U (U = 1 eV on V)", "starting_structure": "a measured one from the Crystallography Open Database"}, "values": {"refractive_index_at_long_wavelengths": 1.78, "electronic_permittivity": 3.18, "refractive_index_at_589_nm": 1.82, "refractive_index_at_589_nm_by_polarisation": {"along a": 1.85, "along b": 1.82, "along c": 1.81}, "birefringence_at_long_wavelengths": 0.038, "birefringence_at_589_nm": 0.037, "abbe_number": null, "onset_of_direct_absorption_at_1_per_μm_eV": 2.88, "onset_above_band_gap_eV": 0.45, "onset_of_direct_absorption_at_10_per_μm_eV": 4.68, "direct_absorption_at_589_nm_per_μm": 0, "efficiency_of_an_ideal_solar_cell_0.5_μm_thick_by_direct_absorption_percent": 6.8}, "ground_state": {"method": "r²SCAN+U", "program": "dft", "energy_above_hull_meV_per_atom": 0, "magnetic_order": "ferromagnetic", "kind_of_order_is_decided_in_this_method": false}, "notes_on_the_results": {"notes": ["Every transition is moved up by 1.51 eV, which makes the least direct gap 2.43 eV, as in HSE06. That is also its band gap.", "The transition across r²SCAN+U's least direct gap, at Γ, is forbidden or nearly so: its Kane energy 2|p|²/m is under 0.01 eV. No transition at that point up to 3.0 eV higher has a mean Kane energy of 1 eV.", "Direct absorption that is under 1 per μm, but can still matter in a thick piece, begins at the least direct gap of 2.43 eV.", "Some polarisation reaches 1 per μm at 2.47 eV, and each has done so by 3.28 eV. But they don't all reach it at once until 3.48 eV. By axis, it is first reached at 2.47 eV along a, 3.27 eV along b and 2.66 eV along c.", "Up to 9 eV, the mean ε₂, smoothed, has peaks of 0.35 at 3.5 eV and 1.0 at 5.4 eV.", "The mean index rises by 0.0384 from 656 to 486 nm, for an Abbe number of 21.4, which doesn't count, since the crystal absorbs at or near those wavelengths.", "Sunlight (AM1.5G) offers 7.1 mA/cm² above the band gap of 2.43 eV, of which a film 500 nm thick on a mirror, with no reflection at its front, absorbs 3.5. With only the radiative loss of a perfect absorber with that gap, a film's efficiency would be 6.8%. That is as uncertain as the absorption near the edge.", "The shift exceeds the gap that it corrects, so the strength of the absorption near the edge is uncertain. Where that absorption is strong, the index is uncertain too, even at long wavelengths. In a magnet one shift for all transitions is crude, and those within an ion's own shell, which colour many such crystals, are missing.", "The remaining notes are on the crystal's structure and ground state.", "The magnetic order is undecided, since the lowest states are too close to rank with confidence."]}, "run_times": {"this_property": ["HSE06 single point with band energies (56 atoms, 18 k-points, bands at 6 k-points, spin-polarised): 2.7 min on 32 vCPUs (AMD EPYC).", "r²SCAN+U single point with independent-particle optics, 2 runs (56 atoms, 64 k-points, spin-polarised): 3.1 min (1 k-point for the optics, 129 empty bands) and 60 min (211 empty bands) on 16 vCPUs (AMD EPYC).", "Together these used 18 vCPU-hours."]}}